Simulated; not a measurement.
{"film": "amorphous In–Ga–Zn oxide (In:Ga:Zn = 1:3:2)", "defect": "one added F", "series": "Added F atoms in amorphous In–Ga–Zn oxide (In:Ga:Zn = 1:3:2), from site to site", "method": "Plane-wave PAW DFT in our DFT code, at the one k-point (¼, ¼, ¼) and at the film's own fixed lattice. r²SCAN found the structures, with the middle of a smooth cutoff at 330 eV in the searches and then at 540 eV. HSE06, DD-PBE0 and HISS are single points at those structures, at 510 eV. DD-PBE0 has 1/ε∞ = 0.294 of exact exchange, by the film's calculated ε∞, and HISS is a double range-separated hybrid. An even number of electrons was relaxed without spin, and then tested for a lower magnetic state in r²SCAN, but not in the hybrids. \"HSE06, relaxed\" is no single point, but has each structure converged again in HSE06. At each charge DFT relaxed starting structures about the site. Where a first round of those gave a form of the wanted sort, with an even number of electrons, a learned potential proposed more. The lowest form of that sort was taken, which needn't be the lowest in the cell. Where hops were searched, it then settled, step by step, into any lower minimum that it reaches with its charge kept, either over less than 0.2 eV or, if that minimum is no hop away, by a way no higher than its lowest hop. The film wasn't annealed about it. Only the ion F⁻ was searched, between the film's atoms or in the place of an O that it pushes out. The first starts lay within about 3.5 Å of the chosen O, and were followed wherever they relaxed to. A formation energy has the Fermi level at the same method's conduction edge, counts F from ½F₂ at rest, and has Kumagai and Oba's correction for a charge's images. The edges are from a 2×2×2 mesh through Γ. Electrons that spread over more than a quarter of the atoms are the band's, and give no value. Atoms' charges and spins, lengths and harmonic wavenumbers are r²SCAN's, the last with all but the defect's own atoms held. A free energy adds the ideal gases, those atoms' modes and an O₂'s spin states, less the chosen O's three modes for each O of the film that those atoms include or replace, and no other change in the film's vibrations or edges. To see whether the glass itself had relaxed, each of r²SCAN's forms was undone and relaxed, which can miss a gain. A form one hop away wasn't, and may include one. It's the end of a hop that was recorded, and others may end lower. In, Ga and Zn count as bonded to O, F or N within 2.65, 2.35 and 2.5 Å, and to Cl within 0.35 more. Two anions are bonded within 2.1 Å, or 2.3 with Cl. A metal's count of O leaves out an added O₂. Its bond to O is broken or made if it passes that length by 0.15 Å on both sides. Coordinates are in Å from the middle of the defect's anions, or from the O that has most of a lone hole, as are a form's distances to the chosen site and to other forms. The film's change leaves out any atom that is added or taken out, with its bonds.", "film's_making": "The film is modelled by 8 cubic, periodic and stoichiometric cells of 168 atoms, with no surface and no hydrogen of their own. A learned potential cooled each from a melt, at 10 K/ps from 1,900 to 700 K, at no pressure. r²SCAN relaxed the cells to zero pressure, though a cube keeps a shear stress of about 1 GPa, and aged them: it put a vacancy (neutral, and +2) or a proton at each O, or a hydride beside each metal atom, relaxed, undid that and relaxed again, and kept any form that was over 0.04 eV lower with no O–O or metal–metal bond. A wider search can still find lower ones. A sputtered or ALD film isn't made so, and its structure may differ.", "known_errors": "At 30 sites of ten such defects in three compositions, r²SCAN's search was repeated with up to twice the starts and other random shakes. Of their 55 forms, 51 kept their energy within 0.05 eV. The other four differed by 0.3 to 0.5 eV (20 to 35% of r²SCAN's mean gap), two each way, so a search can miss a lower form. In cells four times as large, relaxed again in r²SCAN at the lower cutoff and with no new search, 55 formation energies moved by 0.13 eV, and 39 levels by 0.12 (root mean squares; both about 9% of that gap). Those of charged added O, of two holes and of two trapped electrons moved by up to 0.5. At the same structures, 16 r²SCAN levels differed in VASP by 0.04 eV, and 47 formation energies by 0.08 (root mean squares; 3 and 6% of that gap).", "lab_check": "No energy or level of this defect in an amorphous film was compared with a measurement, so those and their trends with composition are unchecked. In crystals, the enthalpies of making ZnF₂ and GaF₃ from their metals' oxides and F₂, with O₂ given off, were compared with measured ones, at 298 K and with r²SCAN's harmonic modes. HSE06's were 2.5% off (0.05 eV for each F; a root mean square), within our bar of 0.2 eV, r²SCAN's and DD-PBE0's 3%, and HISS's 6%. HSE06's gap of amorphous InGaZnO₄ is 21% under measured ones, and DD-PBE0's and HISS's are 8 to 9% over.", "cell": {"atoms": "In12 Ga36 Zn24 O96", "side_Å": 12.77, "film's_density_g/cm³": 5.48}, "site": "cell 6, site 122, an O that was chosen at random, apart from its cell's others", "cell's_gap_eV": {"r²SCAN": 1.71, "HSE06": 2.84, "DD-PBE0": 3.98, "HISS": 3.83, "HSE06, relaxed": 2.96}, "calculated_static_permittivity_in_the_correction": 11.3, "charges": [{"charge": "−1", "starting_structures": "45", "it_is": "a fluoride ion", "its_anions": [{"atom": "F", "its_metals_(and_how_many_O_each_has)": "Zn at 2.04 Å (4 O), In at 2.22 Å (4 O), In at 2.23 Å (5 O)", "Bader_charge_e": -0.79}], "from_the_chosen_site_Å": 5.24, "film's_change": {"furthest_move": "O by 0.67 Å", "move_over_0.5_Å": "2 O and 1 In", "bonds_broken": "1 In–O"}, "atoms_within_3.5_Å_xyz": "F 0.00 0.00 0.00; Zn 1.12 0.67 1.57; In -1.38 1.20 -1.26; In -1.44 -1.40 0.99; O -2.37 -0.56 -0.70; O 0.43 -1.31 2.25; O 0.27 1.11 -2.46; O 2.73 0.66 0.48; O 0.12 2.25 1.81; O -2.19 0.11 2.19; O -0.49 -3.10 0.12; O -2.38 2.30 0.20; Ga 0.30 -0.59 -3.29; Zn 1.35 -2.81 1.31; O 2.49 -2.34 -0.22", "its_own_atoms'_wavenumbers_cm⁻¹": [394, 320, 202], "formation_energy_eV": {"r²SCAN": -3.45, "HSE06": -3.46, "DD-PBE0": -4.03, "HISS": -4.17, "HSE06, relaxed": -3.48}, "of_which_the_images'_correction_in_r²SCAN_eV": 0.11, "to_add_for_a_free_energy_eV": {"against": "1 bar of F₂", "100 °C": 0.33}}], "note_on_the_runs": "A run of rough relaxations has up to four, with the time of all and the steps of the longest.", "run_times": ["rough r²SCAN relaxations of a search, in our DFT code, 13 runs (168 to 169 atoms): 208 to 1,293 s each on 4 vCPUs (AMD EPYC, Intel Xeon).", "relaxations with a learned potential, and not DFT (169 atoms): 7 s on one shared H100.", "r²SCAN relaxation and single point, in our DFT code, 2 runs (168 to 169 atoms): 173 to 403 s each on 8 vCPUs (AMD EPYC, Intel Xeon).", "single points in HSE06, DD-PBE0, HISS, with the search for lower states, in our DFT code (169 atoms): 68 s on one H100.", "HSE06 relaxation and single point, in our DFT code (169 atoms): 23 s on one H100.", "r²SCAN force constants by finite differences, in our DFT code, 2 runs (168 to 169 atoms): 238 to 340 s each on 8 vCPUs (AMD EPYC, Intel Xeon).", "the molecule F₂ in each method, with its modes, in our DFT code (2 atoms): 341 s on 8 vCPUs (Intel Xeon).", "rough r²SCAN relaxations of a search, in our DFT code (168 atoms): 54 s on 8 vCPUs (AMD EPYC).", "single points in HSE06, DD-PBE0, HISS, with the search for lower states, in our DFT code (168 atoms): 40 s on one H200.", "HSE06 relaxation and single point, in our DFT code (168 atoms): 32 s on one H200.", "single points in r²SCAN, HSE06, DD-PBE0, HISS, with the search for lower states, in our DFT code (168 atoms): 119 s on one H200.", "single points in HSE06, with the search for lower states, in our DFT code (168 atoms): 43 s on one H200."]}